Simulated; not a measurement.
{"formula": "ZnSb", "space_group": "Pbca", "property": "the elastic constants, and the bulk, shear and Young's moduli", "method": {"name": "small strains, starting from the crystal as relaxed in LAK", "program": "VASP 6.6.1", "run_in": "LAK", "as_run": ["VASP strained the relaxed crystal, in LAK."], "in_general": "The cell is strained slightly along each independent direction, its atoms are relaxed, and the elastic constants are read from the stresses, in the ground state's own method and magnetic order. The moduli are Hill's means for a dense polycrystal at 0 K. They say how a perfect crystal gives at first, and nothing of when it yields or breaks. Our DFT code, VASP or ABINIT gives the forces and stresses, and our own scripts fit the constants to them. Outside our DFT code they also relax the atoms, and they correct VASP's stress for its cutoff."}, "notes": ["VASP strained the relaxed crystal, in LAK."], "caution": "Some of these results are doubtful; see the notes after them.", "values": {"bulk_modulus_in_GPa": null, "shear_modulus_in_GPa": null, "Young's_modulus_in_GPa": null}, "structure": {"cell": {"a": 6.394, "b": 7.909, "c": 8.379}, "sites": [["Zn", "8c", 0.0349, 0.1034, 0.1276], ["Sb", "8c", 0.1392, 0.5821, 0.8926]], "relaxed_in": "LAK", "starting_structure": "a measured one from the Crystallography Open Database"}, "notes_on_the_results": {"notes": ["Stiffness: no reliable result. Two cells with opposite strains lie on average 0.06 meV per atom lower than they would if their stress were linear in the strain, so the stresses give no reliable elastic constants. That happens where the atoms are about to shift off their places, and any strain of that kind tips them.", "A linear fit to the stresses all the same gives, in GPa, C₁₁ = 81.9, C₁₂ = 28.4, C₁₃ = 23.7, C₂₂ = 99.6, C₂₃ = 19.6, C₃₃ = 87.8, C₄₄ = 25.8, C₅₅ = 40.1, C₆₆ = 34.4 (atoms relaxed under strains of about 1%, x along a and y in the plane of a and b). Hill's mean of those gives a bulk modulus of 45.7 GPa and a shear modulus of 32.8 GPa. These numbers may be far off, and don't count as results."]}, "run_times": {"this_calculation": ["The learned potential PET-OMat, finite-difference Hessian to precondition DFT's relaxation, 7 runs (16 atoms): 8 to 9 s each on 4 vCPUs, summing to 62 s.", "VASP, LAK relaxation in a fixed cell for the elastic constants, 6 runs (16 atoms, 120 k-points): from 58 min (11 steps) to 3.7 h (14 steps) on 32 vCPUs, summing to 12 h.", "VASP, LAK relaxation in a fixed cell for the elastic constants (16 atoms, 120 k-points, 7 steps): 55 min on 16 vCPUs (AMD EPYC).", "Together these used 398 vCPU-hours."]}}